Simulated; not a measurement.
{"formula": "La2ZnTiO6", "space_group": "R-3", "property": "electric field gradients and quadrupole couplings", "method": {"name": "r²SCAN", "program": "dft", "known_error": "In our tests on 74 crystals, 83 quadrupole couplings of various elements lay typically 10% from the measured ones, and within 25% four times in five, though small ones can be far off."}, "notes": ["The gradients are for atoms at rest. Vzz is the tensor's principal value of largest size. A coupling is the size of eQVzz/h, for the isotope's tabulated quadrupole moment Q (Stone, IAEA, INDC(NDS)-0833, 2021).", "The remaining notes are on the crystal's structure and ground state.", "In a wide-gap oxide of Ti, V, Nb, Ta, Mo or W, the gap in r²SCAN is typically 0 to 15% below the measured edge of absorption, by our tests."], "caution": "Some of these results are doubtful; see the notes after them.", "values": {"sites": {"La": {"Vzz_1e21_V_per_m2": 11.9, "asymmetry": 0.0, "Vzz_axis": "along c", "isotope": "139La", "quadrupole_coupling_size_MHz": 59.5, "highest_NQR_line_MHz": 12.7}, "Zn": {"Vzz_1e21_V_per_m2": 1.27, "asymmetry": 0.0, "isotope": "67Zn", "quadrupole_coupling_size_MHz": 3.75, "highest_NQR_line_MHz": 1.12}, "Ti": {"Vzz_1e21_V_per_m2": 1.03, "asymmetry": 0.0, "isotope": "49Ti", "quadrupole_coupling_size_MHz": 6.16, "highest_NQR_line_MHz": 1.32}, "O": {"Vzz_1e21_V_per_m2": -1.69, "asymmetry": 0.94, "isotope": "17O", "quadrupole_coupling_size_MHz": 1.05, "highest_NQR_line_MHz": 0.28}}}, "structure": {"cell": {"a": 5.623, "c": 13.456}, "sites": [["La", "6c", 0, 0, 0.2498], ["Zn", "3a", 0, 0, 0], ["Ti", "3b", 0, 0, 0.5], ["O", "18f", 0.0134, 0.432, 0.2485]], "relaxed_in": "r²SCAN", "starting_structure": "a calculated one from the Alexandria database"}, "ground_state": {"method": "r²SCAN", "program": "dft", "energy_above_hull_meV_per_atom": 10, "magnetic_order": "none"}, "notes_on_the_results": {"notes": ["Where the asymmetry is near 1, Vzz's sign and axis say little.", "The remaining notes are on the crystal's structure and ground state.", "The crystal lies 10 meV per atom above another structure of this formula, a measured one (COD 2100561) in space group P2_1/c."]}, "run_times": {"this_property": ["r²SCAN single point with electric field gradients (10 atoms, 7×7×7 k-mesh): 10 s on 4 vCPUs (AMD EPYC)."]}}